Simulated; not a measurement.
{"formula": "Sr3Mg6Zn5", "space_group": "Pmmn", "property": "Bader charges", "method": {"name": "r²SCAN, with Bader's analysis of the density", "program": "our DFT code", "known_error": "In our tests on over 100 crystals, our DFT code's and VASP's mean charges of an element differed by 0.01 e in the median, and by about 0.3 e at most, in perchlorates, where our DFT code's match a calculation with all the electrons."}, "notes": ["Sites are numbered by element in the order of the structure's list, and are given only where an element's atoms differ by 0.05 e or more.", "A Bader charge is not an oxidation state: in a salt it's usually smaller, and in an alloy it also counts how the atoms share the space.", "Our own script averages the atoms' charges, and gives any maximum of the density on a bond between two like atoms of a non-metal or metalloid to those atoms.", "Electrons between the atoms, as in an electride, count as an atom's unless the density has a maximum there."], "structure": {"origin_choice": 2, "cell": {"a": 4.774, "b": 14.454, "c": 9.749}, "sites": [["Sr", "2a", 0.25, 0.25, 0.2256], ["Sr", "4e", 0.25, 0.5433, 0.2614], ["Mg", "2b", 0.25, 0.75, 0.0932], ["Mg", "2b", 0.25, 0.75, 0.4495], ["Mg", "4e", 0.25, 0.1114, 0.5253], ["Mg", "4e", 0.25, 0.5728, 0.9168], ["Zn", "2a", 0.25, 0.25, 0.7355], ["Zn", "4e", 0.25, 0.1298, 0.9328], ["Zn", "4e", 0.25, 0.5917, 0.62]], "relaxed_in": "r²SCAN", "starting_structure": "a calculated one from the Alexandria database"}, "values": {"mean_charges_e": {"Sr": 1.25, "Mg": 1.16, "Zn": -2.15}, "charges_of_unlike_sites_e": {"Sr1": 1.32, "Sr2": 1.21, "Mg1": 1.3, "Mg2": 1.25, "Mg3": 1.12, "Mg4": 1.1, "Zn1": -1.89, "Zn2": -1.95, "Zn3": -2.47}, "mean_basin_volumes_Å3": {"Sr": 21.5, "Mg": 11.4, "Zn": 40.8}}, "ground_state": {"method": "r²SCAN", "program": "our DFT code", "energy_above_hull_meV_per_atom": 27, "magnetic_order": "none"}, "run_times": {"this_property": ["Our DFT code, r²SCAN single point with Bader charges (28 atoms, 144 k-points): 57 s on 16 vCPUs (Intel Xeon)."]}}